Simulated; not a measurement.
{"property": "hyperfine couplings of a paramagnetic defect, as ESR and ENDOR would see them", "host": "α-quartz SiO₂", "formula": "SiO2", "defect": "C on a site of O next to Ga on a site of Si", "symbol": "C_O–Ga_Si", "charge": -1, "spin_S": "1", "method": "Every coupling is calculated by DFT, and not measured, in the plane-wave PAW program VASP 6.6.1 (a patched build), with the tensors as in Szász, Hornos, Marsman and Gali (Phys. Rev. B 88, 075202). Each is under its method's name: the screened hybrid HSE06; DD-PBE0, an unscreened hybrid with a share of 1/ε∞ = 0.417 of exact exchange (with ε∞ from r²SCAN in our DFT code); the meta-GGA r²SCAN; or the GGA PBEsol. With less exact exchange a trapped carrier tends to spread further. The cell has 144 sites, on r²SCAN's lattice from our DFT code, with the Γ point alone, a cutoff of 405 eV and the PAW files C, Ga_d_GW, O and Si_GW. The starting structure and the spin came from an earlier search over sites, shapes and spins, in r²SCAN and HSE06 in our DFT code. HSE06 relaxed it at that spin, aiming at forces under 0.05 eV/Å. Each method was then made self-consistent at that one structure and spin, from HSE06's orbitals. The contact term includes VASP's perturbative term for the core's polarisation at C and O, which VASP finds with a GGA's potential in every method. It leaves out the frozen core's polarisation at Ga and Si. The calculation is scalar-relativistic, with no spin–orbit coupling, and so has no g shift and no orbital term. It has no vibrations either. Nuclear spins, moments and abundances are from EasySpin's table, after Stone (IAEA INDC(NDS)-0658 and 0650).", "lab_check": "For nuclei other than transition-metal guests' own, the method passed its check against 73 measured couplings of 45 centres: HSE06's median error in a coupling's size was 7%, with 65 within 30%. DD-PBE0's was 7%, r²SCAN's 10% and PBEsol's 19%. HSE06's median error in 16 measured quadrupole couplings' sizes was 8%, and 58 of 71 centres had the point group of their source's model. Signs weren't checked, and many of the measured values were read from abstracts or from others' tables. Another 8 measured centres have no finished calculation.", "known_error": "In tests in HSE06 on a few centres, the largest coupling of the atom with the most spin changed by up to 7% in a cell twice as large (5 centres, in SiC, AlN, Si₃N₄ and HfO₂), by up to 3% with a higher cutoff and finer grids (9 centres), and by under 1% when relaxed further (10). In the first two of those tests, weaker couplings changed by up to 11% and 6%. All of those were at the Γ point. For five more centres in smaller cells of InGaZnO₄, In₂O₃ and ZnO, three of them at a mean-value point, the higher cutoff and finer grids changed none by over 4%. In narrower gaps the spin reaches further, and the errors are larger: for Se⁺ in Si, in PBEsol, 512 sites on a mesh changed the nearest Si's coupling by about 20%, and a weaker one by over a factor of two. Each PAW file was tested on a few small radicals or free ions, against all-electron X2C in PySCF in the same functional, with the coupling's operator by our own code. Each isotope below has VASP's error in a for the worst test with s-like spin, and for the worst with pure p or d spin, whose a comes from polarisation alone, where there was such a test. Those errors are percentages of the all-electron HSE06 value, and a positive one lies on the side away from zero. With p or d spin, much of r²SCAN's and PBEsol's difference from HSE06 in a is this error in the core's treatment, so b and the atoms' spins compare the functionals more fairly. The field gradients weren't tested in that way. Quadrupole couplings of B, Zn, Ga, Ge and In may be somewhat off. Searching 61 defects again, with three times the random moves, found a lower state at 7 of their 183 stable charges (4%).", "definitions": "Couplings are for H = S·A·I, with the state's whole spin S, and include the sign of the isotope's magnetic moment. The isotropic part a is the contact term. The axial part b is half of the dipolar principal value of largest size, so an axial tensor has a + 2b along its axis and a − b across it. At g = 2, 28.0 MHz splits a line by 1 mT. Vzz is the electric field gradient's principal value of largest size, and η is |Vxx − Vyy|/|Vzz|. In the methods other than HSE06, b and Vzz are from the principal values whose axes lie nearest to HSE06's. An atom's spin is the net spin, in electrons, of all the space that is nearer to it than to any other atom, so a vacancy's is shared among its neighbours. The parts by angular momentum are those within its PAW sphere, which misses much of a diffuse orbital and can take in some of a neighbour's. Places are in Å from the defect's middle. They and the axes are in the Cartesian frame of the primitive cell below. A small v is a vacancy.", "structure_in_HSE06": {"in_words": "One Ga lies on a 4-fold site of Si, with 3 O at 1.81 to 1.82 Å and 1 C at 1.89 Å. One C lies on a 2-fold site of O, with 1 Si at 1.77 Å and 1 Ga at 1.89 Å. Those two atoms are 1.89 Å apart.", "atoms_as_element_x_y_z_spin": ["Ga 0.34 -0.81 0.35 0.03", "C -0.34 0.81 -0.35 1.70", "Si -1.40 1.36 -1.66 0.07", "O 2.07 -0.61 0.85 0.00", "O 0.24 -2.04 -0.99 0.02", "O -0.67 -1.47 1.72 0.01"]}, "spin_on_all_atoms_by_element": {"HSE06": {"C": 1.7, "Ga": 0.03, "O": 0.19, "Si": 0.08}, "DD-PBE0": {"C": 1.72, "Ga": 0.03, "O": 0.18, "Si": 0.07}, "r²SCAN": {"C": 1.71, "Ga": 0.02, "O": 0.21, "Si": 0.07}, "PBEsol": {"C": 1.65, "Ga": 0.03, "O": 0.23, "Si": 0.09}}, "isotopes": {"¹³C": {"I": "1/2", "γ/2π_MHz/T": 10.708, "natural_abundance_percent": 1.07, "tests_on_radicals": {"with s-like spin": {"all_electron_a_in_HSE06_MHz": 288, "VASP's_error_percent": {"HSE06": 1, "r²SCAN": 9, "PBEsol": 5}}, "with pure p spin": {"all_electron_a_in_HSE06_MHz": 83.2, "VASP's_error_percent": {"HSE06": 5, "r²SCAN": 40, "PBEsol": 19}}, "VASP's_error_in_b_in_HSE06_percent": 3}}, "⁶⁹Ga": {"I": "3/2", "γ/2π_MHz/T": 10.248, "Q_barn": 0.171, "natural_abundance_percent": 60.108, "tests_on_radicals": {"with s-like spin": {"all_electron_a_in_HSE06_MHz": 1783, "VASP's_error_percent": {"HSE06": -1, "r²SCAN": -3, "PBEsol": 0}}, "with pure p spin": {"all_electron_a_in_HSE06_MHz": -310, "VASP's_error_percent": {"HSE06": 22, "r²SCAN": 31, "PBEsol": 5}}, "VASP's_error_in_b_in_HSE06_percent": -2}}, "²⁹Si": {"I": "1/2", "γ/2π_MHz/T": -8.465, "natural_abundance_percent": 4.6832, "tests_on_radicals": {"with s-like spin": {"all_electron_a_in_HSE06_MHz": -416, "VASP's_error_percent": {"HSE06": 1, "r²SCAN": -5, "PBEsol": 2}}, "with pure p spin": {"all_electron_a_in_HSE06_MHz": -145, "VASP's_error_percent": {"HSE06": 3, "r²SCAN": -15, "PBEsol": 8}}, "VASP's_error_in_b_in_HSE06_percent": -1}}, "¹⁷O": {"I": "5/2", "γ/2π_MHz/T": -5.774, "Q_barn": -0.0256, "natural_abundance_percent": 0.038, "tests_on_radicals": {"with s-like spin": {"all_electron_a_in_HSE06_MHz": -275, "VASP's_error_percent": {"HSE06": 3, "r²SCAN": 15, "PBEsol": 6}}, "with pure p spin": {"all_electron_a_in_HSE06_MHz": -58.8, "VASP's_error_percent": {"HSE06": 5, "r²SCAN": 69, "PBEsol": 19}}, "VASP's_error_in_b_in_HSE06_percent": 2}}}, "about_the_shells": "No symmetry was imposed on the runs. The approximate point group has those of the crystal's operations that keep the nearby atoms within 0.07 Å (0.2 Å in a flexible network, if its bonds match), and the main spins and their couplings within 15%, in HSE06 or on a mesh if one was run. Spins and tensors are averaged over it, since the supercell and its k-point often have less symmetry than the defect. Where they split like nuclei by more than that, the group found is too low. A shell is the nuclei of one element that lie about as far from the defect's middle and whose principal values match within about 5% of the largest, by symmetry or by chance. Its values are their mean, and its place, neighbours and axis are those of one of them. Only the defect's own atoms, those with the most spin and the most strongly coupled are given, and none that lies nearly as close to the defect's image in the next cell. The values are for one frozen structure, whose spin can be gathered on fewer atoms than ESR finds. A real centre that hops or tunnels between like distortions shows their average, and one on another of the host's sites may differ.", "approximate_point_group": "C1", "shells": [{"nucleus": "¹³C", "count": 1, "role": "the defect's own and the one with the most spin in HSE06", "place_Å": "-0.34 0.81 -0.35", "neighbours": "1 Si at 1.77 Å and 1 Ga at 1.89 Å", "spin_on_each_atom": {"HSE06": 1.702, "DD-PBE0": 1.724, "r²SCAN": 1.706, "PBEsol": 1.649}, "spin_in_its_sphere_in_HSE06": {"s": 0.057, "p": 0.792}, "isotropic_a_MHz": {"HSE06": 103, "DD-PBE0": 111, "r²SCAN": 171, "PBEsol": 96.7}, "core's_part_of_a_in_HSE06_MHz": -81.0, "axial_b_MHz": {"HSE06": -36.3, "DD-PBE0": -36.2, "r²SCAN": -36.6, "PBEsol": -34.8}, "principal_values_in_HSE06_MHz": [142, 137, 30.6], "axis_of_b_in_HSE06": "0.52 -0.58 0.62"}, {"nucleus": "⁶⁹Ga", "count": 1, "role": "the defect's own", "place_Å": "0.34 -0.81 0.35", "from_the_nearest_atom_with_the_most_spin_Å": 1.89, "neighbours": "3 O at 1.81 to 1.82 Å and 1 C at 1.89 Å", "spin_on_each_atom": {"HSE06": 0.027, "DD-PBE0": 0.025, "r²SCAN": 0.019, "PBEsol": 0.032}, "spin_in_its_sphere_in_HSE06": {"s": -0.01, "p": -0.004, "d": 0.024}, "isotropic_a_MHz": {"HSE06": -91.2, "DD-PBE0": -102, "r²SCAN": -121, "PBEsol": -83.4}, "axial_b_MHz": {"HSE06": -4.75, "DD-PBE0": -5.01, "r²SCAN": -5.14, "PBEsol": -4.38}, "principal_values_in_HSE06_MHz": [-101, -90.3, -82.6], "quadrupole_coupling_eQVzz/h_MHz": {"HSE06": -28.3, "DD-PBE0": -29.3, "r²SCAN": -28.6, "PBEsol": -26.9}, "η_in_HSE06": 0.23}, {"nucleus": "²⁹Si", "count": 1, "place_Å": "-1.40 1.36 -1.66", "from_the_nearest_atom_with_the_most_spin_Å": 1.77, "neighbours": "3 O at 1.62 to 1.63 Å and 1 C at 1.77 Å", "spin_on_each_atom": {"HSE06": 0.072, "DD-PBE0": 0.069, "r²SCAN": 0.063, "PBEsol": 0.076}, "spin_in_its_sphere_in_HSE06": {"s": -0.004, "p": 0.003, "d": 0.025}, "isotropic_a_MHz": {"HSE06": 20.8, "DD-PBE0": 24.8, "r²SCAN": 24.1, "PBEsol": 16.6}, "axial_b_MHz": {"HSE06": 2.11, "DD-PBE0": 2.2, "r²SCAN": 2.18, "PBEsol": 1.92}, "principal_values_in_HSE06_MHz": [25.1, 20.2, 17.2], "axis_of_b_in_HSE06": "0.52 0.43 0.73"}, {"nucleus": "¹⁷O", "count": 1, "place_Å": "-2.31 0.15 -2.26", "from_the_nearest_atom_with_the_most_spin_Å": 2.81, "neighbours": "2 Si at 1.61 to 1.62 Å", "spin_on_each_atom": {"HSE06": 0.035, "DD-PBE0": 0.032, "r²SCAN": 0.037, "PBEsol": 0.041}, "spin_in_its_sphere_in_HSE06": {"s": 0.002, "p": 0.024}, "isotropic_a_MHz": {"HSE06": -9.55, "DD-PBE0": -9.74, "r²SCAN": -10.5, "PBEsol": -9.05}, "core's_part_of_a_in_HSE06_MHz": 2.02, "axial_b_MHz": {"HSE06": -2.51, "DD-PBE0": -2.36, "r²SCAN": -2.81, "PBEsol": -2.82}, "principal_values_in_HSE06_MHz": [-14.6, -7.39, -6.71], "axis_of_b_in_HSE06": "0.71 -0.09 0.70", "quadrupole_coupling_eQVzz/h_MHz": {"HSE06": -5.26, "DD-PBE0": -5.36, "r²SCAN": -5.0, "PBEsol": -4.95}, "η_in_HSE06": 0.26}, {"nucleus": "¹⁷O", "count": 1, "place_Å": "0.24 -2.04 -0.99", "from_the_nearest_atom_with_the_most_spin_Å": 2.97, "neighbours": "1 Si at 1.57 Å and 1 Ga at 1.82 Å", "spin_on_each_atom": {"HSE06": 0.022, "DD-PBE0": 0.021, "r²SCAN": 0.024, "PBEsol": 0.028}, "spin_in_its_sphere_in_HSE06": {"s": 0.003, "p": 0.015}, "isotropic_a_MHz": {"HSE06": -11.2, "DD-PBE0": -10.9, "r²SCAN": -11.9, "PBEsol": -11.6}, "core's_part_of_a_in_HSE06_MHz": 1.07, "axial_b_MHz": {"HSE06": -1.56, "DD-PBE0": -1.45, "r²SCAN": -1.7, "PBEsol": -1.83}, "principal_values_in_HSE06_MHz": [-14.3, -9.89, -9.41], "axis_of_b_in_HSE06": "-0.09 0.99 0.10", "quadrupole_coupling_eQVzz/h_MHz": {"HSE06": -4.38, "DD-PBE0": -4.39, "r²SCAN": -4.11, "PBEsol": -4.27}, "η_in_HSE06": 0.46}, {"nucleus": "¹⁷O", "count": 1, "place_Å": "-0.51 1.89 -2.92", "from_the_nearest_atom_with_the_most_spin_Å": 2.79, "neighbours": "2 Si at 1.60 to 1.63 Å", "spin_on_each_atom": {"HSE06": 0.026, "DD-PBE0": 0.024, "r²SCAN": 0.029, "PBEsol": 0.032}, "spin_in_its_sphere_in_HSE06": {"s": 0.002, "p": 0.017}, "isotropic_a_MHz": {"HSE06": -6.66, "DD-PBE0": -6.68, "r²SCAN": -7.38, "PBEsol": -6.4}, "core's_part_of_a_in_HSE06_MHz": 1.39, "axial_b_MHz": {"HSE06": -1.81, "DD-PBE0": -1.68, "r²SCAN": -2.05, "PBEsol": -2.06}, "principal_values_in_HSE06_MHz": [-10.3, -5.12, -4.58], "axis_of_b_in_HSE06": "0.45 -0.39 0.80", "quadrupole_coupling_eQVzz/h_MHz": {"HSE06": -4.86, "DD-PBE0": -4.96, "r²SCAN": -4.61, "PBEsol": -4.57}, "η_in_HSE06": 0.33}, {"nucleus": "¹⁷O", "count": 1, "place_Å": "-0.76 3.65 0.82", "from_the_nearest_atom_with_the_most_spin_Å": 3.1, "neighbours": "2 Si at 1.61 to 1.62 Å", "spin_on_each_atom": {"HSE06": 0.021, "DD-PBE0": 0.02, "r²SCAN": 0.021, "PBEsol": 0.023}, "spin_in_its_sphere_in_HSE06": {"s": 0.001, "p": 0.011}, "isotropic_a_MHz": {"HSE06": -2.81, "DD-PBE0": -2.97, "r²SCAN": -3.29, "PBEsol": -2.7}, "core's_part_of_a_in_HSE06_MHz": 0.91, "axial_b_MHz": {"HSE06": -1.41, "DD-PBE0": -1.36, "r²SCAN": -1.57, "PBEsol": -1.48}, "principal_values_in_HSE06_MHz": [-5.62, -1.46, -1.35], "axis_of_b_in_HSE06": "-0.19 0.92 0.35", "quadrupole_coupling_eQVzz/h_MHz": {"HSE06": -5.56, "DD-PBE0": -5.65, "r²SCAN": -5.32, "PBEsol": -5.27}, "η_in_HSE06": 0.17}, {"nucleus": "¹⁷O", "count": 1, "place_Å": "-2.36 2.53 -1.07", "from_the_nearest_atom_with_the_most_spin_Å": 2.75, "neighbours": "2 Si at 1.62 to 1.63 Å", "spin_on_each_atom": {"HSE06": 0.024, "DD-PBE0": 0.021, "r²SCAN": 0.026, "PBEsol": 0.029}, "spin_in_its_sphere_in_HSE06": {"p": 0.017}, "isotropic_a_MHz": {"HSE06": -1.36, "DD-PBE0": -1.6, "r²SCAN": -1.53, "PBEsol": -0.78}, "core's_part_of_a_in_HSE06_MHz": 1.51, "axial_b_MHz": {"HSE06": -1.66, "DD-PBE0": -1.55, "r²SCAN": -1.87, "PBEsol": -1.87}, "principal_values_in_HSE06_MHz": [-4.69, 0.86, -0.27], "axis_of_b_in_HSE06": "-0.47 0.65 -0.60", "quadrupole_coupling_eQVzz/h_MHz": {"HSE06": -4.94, "DD-PBE0": -5.04, "r²SCAN": -4.7, "PBEsol": -4.66}, "η_in_HSE06": 0.28}], "zero_field_splitting": {"about": "It's for H = D(Sz² − S(S+1)/3) + E(Sx² − Sy²), and has only the electrons' magnetic dipole interaction, in one spin-polarised determinant. That leaves out spin–orbit coupling, which matters beside heavier atoms, or where two spins share one atom or a diatomic. It isn't corrected for spin contamination, which can change it by tens of per cent. A D or an E under about 150 MHz can be wholly the supercell's, and where E is near D/3, D's sign means little. Unless symmetry makes it zero, a small E beside a large D is rough, and is given only as a bound. It missed its check against 8 measured centres in diamond, SiC and h-BN: HSE06's median error in D's size was 42%, with 6 too large, and PBEsol's was 23%.", "D_MHz": {"HSE06": 23041, "DD-PBE0": 23590, "r²SCAN": 24269, "PBEsol": 21137}, "axis_in_HSE06": "0.51 -0.60 0.62"}, "agreement_between_methods": {"about": "Each is against HSE06. The overlap is 1 − Σ|s − s′|/Σ(|s| + |s′|) over all atoms, and is 1 where their spins are the same. The counts and the mean are over the shells above that have a principal value of 5 MHz or more in HSE06, and the mean is of the changes' sizes, in the principal value whose axis lies nearest to that of HSE06's largest.", "DD-PBE0": {"overlap_of_the_atoms'_spins": 0.99, "shells_with_the_same_sign_of_a": "7 of 7", "same_strongest_shell": true, "mean_change_in_the_largest_principal_value_percent": 6}, "r²SCAN": {"overlap_of_the_atoms'_spins": 0.99, "shells_with_the_same_sign_of_a": "7 of 7", "same_strongest_shell": true, "mean_change_in_the_largest_principal_value_percent": 19}, "PBEsol": {"overlap_of_the_atoms'_spins": 0.97, "shells_with_the_same_sign_of_a": "7 of 7", "same_strongest_shell": true, "mean_change_in_the_largest_principal_value_percent": 6}}, "host_crystal": {"space_group": "P3_221", "primitive_cell_Å": ["4.9192 0.0000 0.0000", "-2.4596 4.2602 0.0000", "0.0000 0.0000 5.4160"], "supercell_matrix": [[-2, 1, 0], [-2, -3, 0], [2, 1, 2]], "nearest_image_Å": 13}, "run_times": ["a rough start in PBEsol or PBEsol+U, an HSE06 relaxation, and the couplings in HSE06 and then in the three other methods, in VASP (144 atoms): 5,026 s on 16 vCPUs (AMD EPYC)."]}